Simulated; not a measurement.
{"formula": "Al2SbAs", "space_group": "I-42d", "property": "self-trapping of a carrier as a small polaron", "of": {"carrier": "electron"}, "method": {"name": "r²SCAN+rVV10 supercell at one k-point, searched from several distortions in PBEsol, with the carrier's self-interaction avoided by taking its energy from an orbital of the distorted, neutral cell and its forces from a run with a twentieth of it", "program": "VASP 6.6.1, with our DFT code for the permittivities", "known_error": "In 34 cases in oxides and halides, of which only three were free holes, it agreed with measurement on whether a carrier traps itself."}, "notes": ["A starting distortion around a single atom was calculated for Al, and for no other element.", "The values leave out spin–orbit coupling.", "The remaining notes are on the crystal's structure and ground state.", "The gap in r²SCAN+rVV10 is typically 20 to 30% too narrow, by our tests.", "With spin–orbit coupling a gap in r²SCAN+rVV10 is usually too narrow, so it needn't be nearer the real one than the gap without."], "values": {"trapping_energy_eV": 0.0}, "structure": {"cell": {"a": 5.914, "c": 11.784}, "sites": [["Al", "8d", 0.2763, 0.25, 0.125], ["Sb", "4a", 0, 0, 0], ["As", "4b", 0, 0, 0.5]], "relaxed_in": "r²SCAN+rVV10", "starting_structure": "a calculated one from the Alexandria database"}, "ground_state": {"method": "r²SCAN+rVV10", "program": "our DFT code", "energy_above_hull_meV_per_atom": 18, "magnetic_order": "none"}, "notes_on_the_results": {"notes": ["The supercell has 48 atoms, and its images lie 11.1 Å apart. In that cell, at one mean-value k-point, away from Γ, VASP relaxed two starting distortions with PBEsol, in which none bound the electron, and then the likeliest of them with r²SCAN+rVV10. In r²SCAN+rVV10, at that k-point, the undistorted cell's lowest empty orbital is 47% on Al, 29% on Sb and 24% on As, counting only what lies within spheres about the atoms, which would miss much of it if it is s-like.", "No self-trapped electron was found. From the likeliest starting structure it spread too far to count as localised in both functionals, even when the forces that it exerts on the atoms were artificially increased. So the trapping energy is given as 0. A large polaron, wider than the cell, isn't ruled out."]}, "run_times": {"this_property": ["Our DFT code, r²SCAN single point, 2 runs (8 atoms): 6 s (75 k-points) and 6 s (200 k-points) on 4 vCPUs.", "Our DFT code, r²SCAN single point with band energies, 2 runs (8 atoms, 75 k-points): 7 s (bands at 49 k-points) and 7 s (bands at 23 k-points) on 4 vCPUs.", "Our DFT code, r²SCAN DFPT Γ-point phonons, permittivity and Born charges with their ground state (8 atoms, 75 k-points, 7×7×7 k-mesh for the density and further k-points of its own for the field's response): 34 s on 16 vCPUs (AMD EPYC)."]}}